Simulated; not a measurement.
{"material": "amorphous SiO₂/largely crystalline HfO₂ with an oxide layer of 50% Be and 50% Ho, at 10.9×10¹⁴ cations/cm²", "family": "thinner and thicker dipole layers between amorphous silica and largely crystalline hafnia", "design": {"dopant": "Ho", "codopant": "Be", "share": 50, "cations": 12}, "added_cations_1e14_per_cm2": {"Be": 5.44, "Ho": 5.44}, "method": "Learned potentials made this structure. NEP89 quenched the two films, and PET-MAD relaxed them, and then, with every mass set to 25 u, melted the middle of the stack at 5000 K, held it at 3200 K for 4.5 ps, cooled it to 1400 K in 9 ps and then to 100 K, and relaxed it. r²SCAN in our DFT code at 500 eV (PAW, Γ point, dipole correction) then relaxed it for up to 12 steps, towards 0.12 eV/Å. Atoms tagged 0 stayed where the potentials put them, and those tagged 2 moved as one body. The undoped stacks' and crystalline oxides' values were calculated beforehand in our DFT code, with the same PAW files. A threshold shift is the vacuum step of a blank, which is the same stack with a layer of HfO₂, less this stack's. The learned potential is poor for open 4f shells, so it melted Y in place of Ho, and only the DFT relaxation tells the two apart. There Ho is trivalent, with its 4f electrons held in the core, so their levels are left out of the gap. The blank's layer has as many cations as this one. What HSE06 adds to the blank is taken from a blank with eight. No cell was tested for whether bonds still join the silica to the hafnia.", "check_against_measurements": "At this dose the method failed its check. With La, Al and Y, mean shifts from the blank were 0.37 V off, where predicting no shift gives 0.29, though the three came out in the measured order. From the stack with no layer, which wasn't the check's zero, they were 0.20 V off. The measured values were interpolated or scaled from other doses, and the other elements and quantities are unchecked at this one. No measured shift was compared for Be. No measured shift was compared for Ho.", "limits": "There is no silicon channel, gate metal or fixed charge, and the layer was put at the interface by hand. The potentials have no explicit long-range electrostatics. PET-MAD's energies favour large dipoles more than r²SCAN's do, so it probably exaggerates differences between layers. The slab's free faces can set its gap. The melt's height is fixed by an assumed volume for each oxide, which the added thickness mostly repeats.", "note": "This is one small glass. Its step scatters from glass to glass by 0.6 to 1.2 V, depending on the layer, so only the mean of many is a prediction. A state's shares are as our DFT code divides it among the atoms, and another division would give other shares.", "caution": "Some of these results are doubtful; see the notes after them.", "zero_of_the_shifts": "The blank only adds HfO₂ to HfO₂, which should shift nothing, yet its vacuum step lies 0.41 ± 0.05 V from that of the stack with no layer, for an unknown cause. So the zero of these shifts is unsure by about that much, and those from the blank were mostly more negative than the measured ones. This layer's mean shift is negative from the blank and positive from the stack with no layer, so the calculation doesn't show which way it moves a threshold.", "threshold_shift_of_all_cells_V": {"mean": -0.375, "standard_error": 0.075, "cells": 128, "mean_from_the_stack_with_no_layer": 0.035}, "r2SCAN": {"vacuum_step_hafnia_less_silica_eV": -1.093, "slab_gap_eV": 4.267, "highest_filled_state_shares": {"O": 0.94, "Si": 0.01, "Hf": 0.02, "Ho": 0.01, "Be": 0.02}, "lowest_empty_state_shares": {"O": 0.39, "Si": 0.0, "Hf": 0.6, "Ho": 0.0, "Be": 0.0}, "threshold_shift_V": -0.663, "largest_force_left_eV_per_angstrom": 0.072, "dopants": {"Be": {"effective_coordination_number": 3.24, "oxygen_bond_angstrom": 1.571, "share_of_its_oxygens_on_Si": 0.27, "share_of_its_oxygens_on_Hf": 0.67}, "Ho": {"effective_coordination_number": 5.83, "oxygen_bond_angstrom": 2.285, "share_of_its_oxygens_on_Si": 0.39, "share_of_its_oxygens_on_Hf": 0.68}}, "Si_O_Si_bridges": 41, "oxygens_on_one_Si": 14, "O_O_bonds": 0}, "structure_from_the_learned_potentials": {"cell_angstrom": [10.5, 10.5, 29.0], "elements": "O O O O O O O O O Si O O Si Si O Si Si Si O O O O O O O Si O O O O O Si O O O O O O O O O O Si Si Si O Si O O O Si O O O Si Si O O Si Si Si O Si O Si Si O O Si O Si Si O Hf O O Hf Hf Hf O O Hf Hf O O O O Hf O O O O Hf Hf Hf Hf Hf O O O O Hf Hf O O O Hf O Hf O O O Hf Hf O O Hf O O Hf O Hf O O O Hf Hf O O O O O O Hf O O O O O O O O O O O Ho O Be O Be O Ho O O Be Ho Ho Ho O Be O O O O O Be Be O Ho O O", "tags": "011011101101010001010010001001110010000111001101111111010001000001001111211122121221111211221111112221122222122211212222221212211111221222121111111111111111111111111111111", "positions_angstrom": [[2.528, 2.356, 7.632], [1.55, 7.15, 10.614], [9.666, 10.272, 10.802], [9.384, 2.866, 5.359], [9.445, 0.195, 13.326], [0.991, 1.588, 12.723], [1.104, 9.354, 13.465], [5.701, 1.542, 8.017], [4.831, 1.513, 10.539], [2.255, 8.287, 9.587], [9.777, 0.232, 5.628], [1.297, 3.962, 12.216], [1.121, 2.605, 8.406], [8.598, 10.23, 12.037], [4.651, 5.591, 5.089], [5.046, 5.304, 8.243], [5.757, 1.38, 6.404], [10.122, 9.413, 9.527], [10.267, 6.33, 7.444], [7.553, 0.857, 11.608], [6.161, 8.542, 7.746], [0.676, 4.146, 8.249], [3.089, 10.36, 12.064], [8.3, 8.687, 6.077], [2.06, 7.514, 8.23], [2.782, 2.344, 6.013], [4.385, 1.941, 13.135], [6.246, 7.569, 5.303], [6.214, 5.723, 7.211], [5.701, 7.289, 12.456], [1.249, 9.56, 9.561], [10.253, 6.653, 10.602], [2.756, 3.814, 5.325], [6.211, 10.37, 5.93], [7.155, 2.772, 10.067], [10.495, 1.789, 7.564], [9.468, 9.701, 8.083], [2.093, 6.323, 5.92], [4.251, 1.66, 5.791], [3.809, 8.781, 9.556], [1.145, 2.281, 10.011], [6.288, 8.67, 10.275], [6.706, 8.83, 6.249], [8.045, 3.649, 5.945], [2.781, 9.456, 13.407], [7.824, 8.858, 12.333], [3.29, 5.213, 5.908], [6.366, 5.041, 14.402], [9.477, 2.728, 11.534], [4.955, 6.584, 9.207], [4.481, 0.778, 11.996], [5.204, 3.934, 9.119], [9.635, 7.914, 9.841], [10.148, 6.396, 12.128], [1.117, 7.121, 6.958], [7.837, 2.448, 11.494], [1.428, 1.684, 5.364], [7.371, 4.934, 5.117], [9.78, 4.975, 8.21], [0.631, 2.672, 11.518], [6.162, 5.963, 5.606], [6.855, 2.518, 5.968], [9.676, 9.382, 6.512], [8.59, 4.231, 7.385], [10.389, 1.69, 5.932], [5.305, 8.173, 9.118], [3.717, 4.89, 7.438], [0.492, 8.458, 6.267], [6.25, 8.676, 11.904], [9.596, 5.394, 9.764], [5.68, 2.405, 9.43], [7.585, 5.1, 15.524], [3.605, 9.093, 23.911], [4.886, 6.41, 14.048], [0.161, 0.702, 20.004], [3.677, 2.536, 16.006], [1.856, 2.693, 23.481], [1.856, 7.942, 23.478], [0.008, 3.78, 16.96], [7.108, 6.652, 23.847], [3.499, 0.368, 20.369], [3.605, 5.278, 22.38], [5.356, 7.941, 23.479], [0.184, 7.99, 19.33], [9.038, 4.337, 15.318], [5.377, 5.012, 18.422], [7.19, 5.47, 20.206], [0.109, 0.028, 22.38], [7.436, 9.298, 16.383], [1.379, 3.205, 18.409], [0.104, 3.843, 23.904], [5.354, 9.408, 22.091], [2.024, 1.641, 19.584], [5.219, 1.281, 19.81], [5.265, 6.521, 19.695], [1.999, 6.845, 16.222], [7.316, 4.191, 18.488], [5.504, 7.783, 18.008], [0.107, 6.654, 23.847], [3.607, 1.403, 23.853], [1.856, 4.157, 22.089], [6.988, 9.358, 18.379], [3.704, 0.357, 16.484], [8.858, 9.412, 22.087], [1.858, 1.43, 21.899], [8.859, 6.683, 21.893], [8.856, 2.691, 23.474], [0.107, 9.095, 23.905], [8.71, 1.407, 19.65], [7.103, 3.841, 23.9], [5.352, 1.429, 21.893], [7.107, 1.402, 23.844], [9.113, 6.602, 19.714], [1.905, 6.878, 19.856], [5.356, 6.68, 21.896], [7.725, 1.395, 15.151], [5.354, 2.692, 23.474], [8.855, 4.16, 22.086], [8.861, 1.432, 21.891], [0.105, 5.277, 22.379], [1.858, 6.679, 21.896], [7.106, 0.025, 22.378], [9.073, 2.798, 18.269], [3.606, 3.844, 23.907], [8.734, 10.476, 18.273], [7.105, 5.277, 22.379], [3.606, 0.026, 22.384], [0.243, 5.564, 20.347], [3.482, 8.734, 16.924], [0.926, 6.895, 14.523], [3.547, 5.518, 20.263], [1.949, 6.103, 18.064], [1.859, 9.406, 22.087], [8.857, 7.944, 23.475], [7.038, 0.129, 20.192], [3.606, 6.652, 23.851], [0.106, 1.402, 23.851], [5.353, 4.158, 22.084], [3.604, 8.011, 19.623], [7.106, 9.093, 23.904], [6.86, 2.562, 19.563], [3.436, 5.011, 13.664], [3.915, 6.29, 16.067], [7.611, 7.938, 19.511], [5.545, 0.619, 15.881], [3.354, 4.206, 17.646], [3.255, 7.908, 13.447], [0.443, 0.18, 13.046], [1.603, 4.734, 16.024], [7.016, 0.181, 15.742], [5.492, 10.041, 12.398], [9.252, 2.392, 14.15], [7.803, 6.616, 15.969], [9.011, 5.35, 18.162], [4.187, 8.778, 18.38], [1.744, 6.147, 12.701], [0.275, 9.721, 17.995], [2.395, 3.068, 14.256], [6.871, 3.972, 16.541], [7.046, 7.908, 15.78], [3.055, 10.392, 14.706], [2.11, 0.485, 17.947], [0.742, 8.625, 16.203], [5.608, 7.874, 15.261], [5.072, 10.285, 18.377], [4.695, 7.661, 16.528], [0.61, 8.383, 14.68], [3.882, 2.553, 19.071], [5.886, 2.569, 14.707], [7.362, 3.044, 12.902], [0.431, 2.418, 15.581]]}, "structure_after_r2SCAN": {"cell_angstrom": [10.5, 10.5, 29.0], "elements": "O O O O O O O O O Si O O Si Si O Si Si Si O O O O O O O Si O O O O O Si O O O O O O O O O O Si Si Si O Si O O O Si O O O Si Si O O Si Si Si O Si O Si Si O O Si O Si Si O Hf O O Hf Hf Hf O O Hf Hf O O O O Hf O O O O Hf Hf Hf Hf Hf O O O O Hf Hf O O O Hf O Hf O O O Hf Hf O O Hf O O Hf O Hf O O O Hf Hf O O O O O O Hf O O O O O O O O O O O Ho O Be O Be O Ho O O Be Ho Ho Ho O Be O O O O O Be Be O Ho O O", "tags": "011011101101010001010010001001110010000111001101111111010001000001001111211122121221111211221111112221122222122211212222221212211111221222121111111111111111111111111111111", "positions_angstrom": [[2.528, 2.356, 7.632], [1.56, 7.184, 10.631], [9.719, 10.321, 10.786], [9.384, 2.866, 5.359], [9.478, 0.323, 13.301], [1.04, 1.695, 12.678], [1.155, 9.493, 13.36], [5.701, 1.542, 8.017], [4.892, 1.595, 10.506], [2.261, 8.301, 9.579], [9.777, 0.232, 5.628], [1.422, 4.059, 12.15], [1.121, 2.605, 8.406], [8.644, 10.334, 12.014], [4.651, 5.591, 5.089], [5.046, 5.304, 8.243], [5.757, 1.38, 6.404], [10.137, 9.426, 9.524], [10.267, 6.33, 7.444], [7.646, 0.979, 11.537], [6.161, 8.542, 7.746], [0.676, 4.146, 8.249], [3.191, 10.47, 12.054], [8.3, 8.687, 6.077], [2.06, 7.514, 8.23], [2.782, 2.344, 6.013], [4.477, 2.16, 13.042], [6.246, 7.569, 5.303], [6.214, 5.723, 7.211], [5.567, 7.499, 12.227], [1.262, 9.574, 9.523], [10.255, 6.655, 10.61], [2.756, 3.814, 5.325], [6.211, 10.37, 5.93], [7.252, 2.821, 9.947], [10.495, 1.789, 7.564], [9.468, 9.701, 8.083], [2.093, 6.323, 5.92], [4.251, 1.66, 5.791], [3.813, 8.782, 9.55], [1.239, 2.292, 9.993], [6.313, 8.851, 10.194], [6.706, 8.83, 6.249], [8.045, 3.649, 5.945], [2.812, 9.688, 13.451], [7.838, 8.971, 12.293], [3.29, 5.213, 5.908], [6.671, 5.326, 14.11], [9.592, 2.841, 11.428], [4.989, 6.601, 9.207], [4.553, 0.934, 11.982], [5.229, 3.956, 9.118], [9.648, 7.935, 9.877], [10.163, 6.362, 12.13], [1.117, 7.121, 6.958], [7.954, 2.559, 11.379], [1.428, 1.684, 5.364], [7.371, 4.934, 5.117], [9.78, 4.975, 8.21], [0.741, 2.765, 11.47], [6.162, 5.963, 5.606], [6.855, 2.518, 5.968], [9.676, 9.382, 6.512], [8.59, 4.231, 7.385], [10.389, 1.69, 5.932], [5.318, 8.199, 9.119], [3.717, 4.89, 7.438], [0.492, 8.458, 6.267], [6.267, 8.866, 11.819], [9.593, 5.412, 9.756], [5.742, 2.441, 9.396], [7.931, 5.425, 15.196], [4.023, 9.504, 23.585], [5.098, 6.569, 13.907], [0.553, 1.074, 19.717], [4.07, 2.85, 15.828], [2.274, 3.103, 23.155], [2.275, 8.352, 23.152], [0.382, 4.181, 16.71], [7.526, 7.063, 23.521], [3.919, 0.751, 20.048], [4.023, 5.688, 22.054], [5.774, 8.351, 23.153], [0.617, 8.388, 19.064], [9.359, 4.628, 14.994], [5.771, 5.368, 18.153], [7.614, 5.896, 19.876], [0.528, 0.438, 22.054], [7.767, 9.625, 16.03], [1.767, 3.592, 18.134], [0.522, 4.253, 23.578], [5.773, 9.818, 21.765], [2.425, 2.033, 19.297], [5.617, 1.674, 19.482], [5.655, 6.88, 19.379], [2.387, 7.226, 15.88], [7.719, 4.58, 18.192], [5.923, 8.16, 17.721], [0.525, 7.064, 23.521], [4.025, 1.813, 23.527], [2.275, 4.567, 21.763], [7.41, 9.754, 18.03], [4.045, 0.682, 16.244], [9.276, 9.822, 21.761], [2.276, 1.841, 21.573], [9.277, 7.093, 21.567], [9.274, 3.101, 23.148], [0.525, 9.505, 23.579], [9.106, 1.782, 19.334], [7.521, 4.252, 23.574], [5.771, 1.839, 21.567], [7.525, 1.812, 23.518], [9.547, 6.982, 19.388], [2.314, 7.254, 19.526], [5.774, 7.09, 21.569], [7.963, 1.796, 15.111], [5.772, 3.102, 23.148], [9.274, 4.57, 21.76], [9.28, 1.842, 21.565], [0.524, 5.687, 22.053], [2.277, 7.089, 21.569], [7.524, 0.436, 22.052], [9.471, 3.211, 18.02], [4.024, 4.254, 23.58], [9.145, 10.885, 17.918], [7.523, 5.687, 22.052], [4.024, 0.436, 22.058], [0.667, 5.94, 20.019], [3.871, 9.037, 16.637], [0.952, 7.059, 14.462], [3.939, 5.89, 19.934], [2.309, 6.49, 17.723], [2.277, 9.816, 21.761], [9.276, 8.354, 23.149], [7.435, 0.506, 19.852], [4.024, 7.062, 23.524], [0.524, 1.812, 23.524], [5.772, 4.568, 21.758], [4.014, 8.389, 19.31], [7.525, 9.503, 23.578], [7.259, 2.949, 19.257], [3.611, 5.229, 13.506], [4.32, 6.527, 15.923], [8.134, 8.372, 19.118], [5.768, 0.782, 15.337], [3.72, 4.602, 17.366], [3.292, 8.157, 13.778], [0.469, 0.306, 12.986], [2.01, 4.994, 15.737], [7.272, 0.473, 15.394], [5.596, 10.236, 12.375], [9.493, 2.643, 14.013], [8.197, 6.951, 15.576], [9.426, 5.736, 17.822], [4.605, 9.129, 18.068], [1.762, 6.216, 12.696], [0.662, 10.099, 17.746], [2.633, 3.248, 14.158], [7.215, 4.356, 16.269], [7.385, 8.219, 15.429], [3.011, 10.795, 14.622], [2.478, 0.832, 17.702], [1.066, 8.913, 16.019], [5.939, 8.116, 14.963], [5.465, 10.689, 18.006], [5.087, 7.952, 16.265], [0.658, 8.547, 14.584], [4.269, 2.944, 18.779], [6.122, 2.874, 14.528], [7.498, 3.199, 12.766], [0.705, 2.721, 15.396]]}, "notes_on_the_results": {"known_limit": "Where our DFT code holds a lanthanide's 4f shell in the core, it uses pslibrary's PAW files with an added f projector. That projector was set by agreement with VASP, so a repeat in VASP isn't wholly independent. "}, "run_times": ["melt and quench of 2 cells with the learned potential PET-MAD, 64 runs (171 atoms): 2,297 to 5,352 s each on 4 vCPUs (AMD EPYC, Intel Xeon).", "r²SCAN relaxation in our DFT code, 128 runs (171 atoms): 134 to 730 s each on 16 vCPUs (AMD EPYC, Intel Xeon).", "HSE06 single point in our DFT code, 4 runs (171 atoms): 404 to 484 s each on 16 vCPUs (AMD EPYC)."]}